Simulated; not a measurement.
{"formula": "RbK2CdCl5", "space_group": "Immm", "property": "effective masses", "method": {"name": "r²SCAN+rVV10 without spin–orbit coupling or phonons, as the bare bands' conductivity masses, averaged over each edge's carriers at 300 K", "program": "The DFT code and BoltzTraP2 26.3.1", "known_error": "In our tests against HSE06 with spin–orbit coupling, r²SCAN's mean masses were 8% off for the electrons of 12 semiconductors and 13% off for the holes of nine, which were mostly too light."}, "notes": ["A carrier's mass is the harmonic mean over directions.", "The distance to the next band is the least at one k-point, among the states within 0.1 eV of the edge.", "Values are capped at 50 mₑ. A heavier mass is only rough, and the interpolation's noise can make it far too light.", "Coordinates of k are in the reciprocal axes of the conventional cell.", "The remaining notes are on the crystal's structure and ground state.", "The gap of a halide in r²SCAN+rVV10 is typically 25 to 35% too narrow, by our tests."], "structure": {"cell": {"a": 5.036, "b": 7.315, "c": 14.782}, "sites": [["Rb", "2a", 0, 0, 0], ["K", "4j", 0.5, 0, 0.2941], ["Cd", "2c", 0.5, 0.5, 0], ["Cl", "2d", 0.5, 0, 0.5], ["Cl", "8l", 0, 0.2486, 0.3712]], "relaxed_in": "r²SCAN+rVV10", "starting_structure": "a calculated one from the Alexandria database"}, "values": {"electron_mass_mₑ": 0.53, "electron_masses_by_direction_mₑ": {"along a": 0.43, "along b": 0.56, "along c": 0.66}, "electron_density_of_states_mass_mₑ": 0.52, "effective_density_of_conduction_states_at_300_K_per_cm3": 9.5e+18, "conduction_bottom_at": "Γ", "distance_to_the_next_conduction_band_eV": 1.42, "hole_mass_mₑ": 1.7, "hole_masses_by_direction_mₑ": {"along b": 0.58, "along a": "over 50", "along c": "over 50"}, "hole_density_of_states_mass_mₑ": 9.0, "effective_density_of_valence_states_at_300_K_per_cm3": 6.8e+20, "valence_top_at": "zone-boundary point k = (0, 0, 1)", "distance_to_the_next_valence_band_eV": 0.11}, "ground_state": {"method": "r²SCAN+rVV10", "program": "dft", "energy_above_hull_meV_per_atom": 38, "magnetic_order": "none"}, "notes_on_the_results": {"notes": ["Holes, whose edge lies at the zone-boundary point k = (0, 0, 1): 0.58 mₑ along b, over 57 along a and over 57 along c, with a harmonic mean of 1.73. Their density-of-states mass, with all bands and valleys, is 8.99 mₑ. At the edge's own wavevector, the next band lies 0.27 eV lower. Among the states within 0.1 eV of the edge, that vertical distance falls to about 0.11 eV."]}, "run_times": {"this_property": ["r²SCAN+rVV10 single point with band energies, 2 runs (9 atoms, 48 k-points): 5 s (bands at 1 k-point) and 9 s (bands at 42 k-points) on 4 vCPUs (Intel Xeon).", "r²SCAN+rVV10 single point with band energies, 5 runs (9 atoms, 48 k-points): from 7 s (bands at 250 k-points) to 19 s (bands at 320 k-points) on 16 vCPUs (Intel Xeon), summing to 62 s.", "BoltzTraP2, band interpolation and Boltzmann transport (9 atoms, 5 bands, 574 irreducible k-points): 14 s on 4 vCPUs (Intel Xeon).", "Together these used 18 vCPU-minutes."]}}